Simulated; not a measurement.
{"formula": "Sr3Ir2O9", "space_group": "R-3c", "property": "electric field gradients and quadrupole couplings", "method": {"name": "r²SCAN", "program": "dft", "known_error": "These runs use the DFT code's usual PAW data, as the ground state did."}, "notes": ["The gradients are for atoms at rest. Vzz is the tensor's principal value of largest size. A coupling is the size of eQVzz/h, for the isotope's tabulated quadrupole moment Q (Stone, IAEA, INDC(NDS)-0833, 2021). A site's number counts its element's sites in the structure's order.", "Spin–orbit coupling is left out, which can move the gradients at and beside Ir. In our tests it moved some heavy elements' by next to nothing, and Bi's in Bi₂Se₃ by over half.", "The gradients are those of the magnetic state, whose order, uneven filling of the orbitals or slight distortion can give a site a gradient or an asymmetry that the structure's symmetry forbids. Where it makes a site's atoms differ, the largest is given. An NQR line leaves out the hyperfine field of that order, which would split it.", "The gradient at Ir depends on how its open d shell is filled, which spin–orbit coupling, left out here, can change. In our tests on four salts of Fe with nearly degenerate d orbitals, the splittings were mostly 1.6 to 3 times too large.", "The remaining notes are on the crystal's structure and ground state.", "With spin–orbit coupling a gap in r²SCAN is usually too narrow, so it needn't be nearer the real one than the gap without.", "The magnetic orders were compared without spin–orbit coupling, which is strong on Ir, and can change which is lowest.", "r²SCAN can choose the wrong magnetic order, or give one to a crystal that really has none."], "caution": "Some of these results are doubtful; see the notes after them.", "structure": {"cell": {"a": 9.658, "c": 13.531}, "sites": [["Sr", "18e", 0.3347, 0, 0.25], ["Ir", "12c", 0, 0, 0.1472], ["O", "18e", 0.8452, 0, 0.25], ["O", "36f", 0.0022, 0.1707, 0.416]], "relaxed_in": "r²SCAN", "starting_structure": "a calculated one from the Alexandria database"}, "values": {"sites": {"Sr": {"Vzz_1e21_V_per_m2": -1.36, "asymmetry": 0.98, "isotope": "87Sr", "quadrupole_coupling_size_MHz": 10.1, "highest_NQR_line_MHz": 1.54}, "Ir": {"Vzz_1e21_V_per_m2": 0.83, "asymmetry": 0.0, "Vzz_axis": "along c", "isotope": "191Ir", "quadrupole_coupling_size_MHz": 16.3, "highest_NQR_line_MHz": 8.15}, "O1": {"Vzz_1e21_V_per_m2": -8.78, "asymmetry": 0.16, "isotope": "17O", "quadrupole_coupling_size_MHz": 5.43, "highest_NQR_line_MHz": 1.62}, "O2": {"Vzz_1e21_V_per_m2": 7.16, "asymmetry": 0.1, "isotope": "17O", "quadrupole_coupling_size_MHz": 4.43, "highest_NQR_line_MHz": 1.33}}}, "ground_state": {"method": "r²SCAN", "program": "dft", "energy_above_hull_meV_per_atom": 26, "magnetic_order": "antiferromagnetic"}, "notes_on_the_results": {"notes": ["By Löwdin's projections in the DFT code, Ir's d orbitals hold 6.66 electrons, and dxy + dx²−y² − (dxz + dyz)/2 − dz² is −0.07, with z along the axis of Vzz. These counts move charge from anions to cations, so they compare only between sites with like neighbours, and to about 0.03 electron. A positive imbalance makes Vzz more positive, but uneven p orbitals, which aren't counted, often outweigh it.", "The gradient at Ir is less sure than the known error says.", "Where the asymmetry is near 1, Vzz's sign and axis say little.", "The remaining notes are on the crystal's structure and ground state.", "The crystal lies 26 meV per atom above another structure of this formula, one from our own calculations in space group Cm.", "Without a U, the gap in r²SCAN of a compound with moments on an open d shell can be several times too narrow."]}, "run_times": {"this_property": ["r²SCAN single point with electric field gradients (28 atoms, 108 k-points, spin-polarised): 80 s on 4 vCPUs (Intel Xeon).", "r²SCAN single point (28 atoms, 108 k-points, spin-polarised): 42 s on 16 vCPUs (AMD EPYC).", "Together these used 17 vCPU-minutes."]}}